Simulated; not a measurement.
{"formula": "C36H42Cr", "space_group": "C2", "property": "electric field gradients and quadrupole couplings", "method": {"name": "r²SCAN+rVV10", "program": "dft", "known_error": "In our tests on 74 crystals, none a known magnet or with a U, 83 quadrupole couplings lay typically 10% from the measured ones, but small ones can be far off, and in four salts with nearly degenerate d orbitals Fe's Mössbauer splittings were mostly 1.6 to 3 times too large."}, "notes": ["The gradients are for atoms at rest. Vzz is the tensor's principal value of largest size. A coupling is the size of eQVzz/h, for the isotope's tabulated quadrupole moment Q (Stone, IAEA, INDC(NDS)-0833, 2021). A site's number counts its element's sites in the structure's order.", "The gradients are those of the magnetic state, whose order, uneven filling of the orbitals or slight distortion can give a site a gradient or an asymmetry that the structure's symmetry forbids. Where it makes a site's atoms differ, the largest is given. An NQR line leaves out the hyperfine field of that order, which would split it.", "Our tests had no ²H. Where water or a CH₃, NH₃ or NH₄ group turns, a measured coupling is an average, and can be far smaller.", "The remaining notes are on the crystal's structure and ground state.", "Without a U, the gap in r²SCAN+rVV10 of a compound with moments on an open d shell can be several times too narrow.", "r²SCAN+rVV10 can choose the wrong magnetic order, or give one to a crystal that really has none."], "caution": "Some of these results are doubtful; see the notes after them.", "structure": {"cell": {"a": 18.01, "b": 8.257, "c": 10.209, "beta": 118.91}, "sites": [["Cr", "2a", 0, -0.0032, 0], ["C", "4c", 0.0105, 0.1468, 0.6964], ["C", "4c", 0.0116, 0.3888, 0.8439], ["C", "4c", 0.0293, 0.3281, 0.7188], ["C", "4c", 0.0494, 0.0545, 0.8442], ["C", "4c", 0.0883, 0.7998, 0.0733], ["C", "4c", 0.0979, 0.1455, 0.9771], ["C", "4c", 0.1015, 0.3259, 0.9551], ["C", "4c", 0.1008, 0.803, 0.3749], ["C", "4c", 0.1194, 0.7866, 0.5227], ["C", "4c", 0.1253, 0.3574, 0.8278], ["C", "4c", 0.1251, 0.9292, 0.1757], ["C", "4c", 0.1316, 0.0877, 0.1257], ["C", "4c", 0.1479, 0.907, 0.3348], ["C", "4c", 0.1516, 0.5325, 0.8268], ["C", "4c", 0.1897, 0.2494, 0.8157], ["C", "4c", 0.1874, 0.8703, 0.6356], ["C", "4c", 0.2162, 0.99, 0.4491], ["C", "4c", 0.236, 0.9711, 0.5979], ["H", "4c", 0.0005, 0.393, 0.6119], ["H", "4c", 0.0076, 0.5201, 0.8477], ["H", "4c", 0.0361, 0.0969, 0.6269], ["H", "4c", 0.0414, 0.3342, 0.1492], ["H", "4c", 0.0582, 0.1285, 0.3673], ["H", "4c", 0.0466, 0.7393, 0.2884], ["H", "4c", 0.0684, 0.9325, 0.835], ["H", "4c", 0.0781, 0.6868, 0.1162], ["H", "4c", 0.0802, 0.709, 0.5498], ["H", "4c", 0.1033, 0.7831, 0.9838], ["H", "4c", 0.1031, 0.6202, 0.8138], ["H", "4c", 0.138, 0.3898, 0.0612], ["H", "4c", 0.157, 0.1805, 0.2117], ["H", "4c", 0.1651, 0.5499, 0.7344], ["H", "4c", 0.1788, 0.1211, 0.8241], ["H", "4c", 0.1881, 0.2693, 0.7083], ["H", "4c", 0.2098, 0.5608, 0.9298], ["H", "4c", 0.2021, 0.8564, 0.7513], ["H", "4c", 0.2109, 0.5378, 0.3159], ["H", "4c", 0.2538, 0.2794, 0.9032], ["H", "4c", 0.2546, 0.0704, 0.4222]], "relaxed_in": "r²SCAN+rVV10", "starting_structure": "a measured one from the Crystallography Open Database"}, "values": {"sites": {"Cr": {"Vzz_1e21_V_per_m2": 6.15, "asymmetry": 0.03, "Vzz_axis": "at 49° to its shortest bond (to C)", "isotope": "53Cr", "quadrupole_coupling_size_MHz": 22.3, "highest_NQR_line_MHz": 11.2}, "C1": {"Vzz_1e21_V_per_m2": 0.75, "asymmetry": 0.67}, "C2": {"Vzz_1e21_V_per_m2": 0.7, "asymmetry": 0.99}, "C3": {"Vzz_1e21_V_per_m2": -0.29, "asymmetry": 0.81}, "C4": {"Vzz_1e21_V_per_m2": -0.43, "asymmetry": 0.93}, "C5": {"Vzz_1e21_V_per_m2": 0.84, "asymmetry": 0.55}, "C6": {"Vzz_1e21_V_per_m2": 2.77, "asymmetry": 0.31}, "C7": {"Vzz_1e21_V_per_m2": -0.21, "asymmetry": 0.93}, "C8": {"Vzz_1e21_V_per_m2": 2.55, "asymmetry": 0.24}, "C9": {"Vzz_1e21_V_per_m2": 2.91, "asymmetry": 0.19}, "C10": {"Vzz_1e21_V_per_m2": 0.55, "asymmetry": 0.23}, "C11": {"Vzz_1e21_V_per_m2": 2.18, "asymmetry": 0.43}, "C12": {"Vzz_1e21_V_per_m2": 1.62, "asymmetry": 0.15}, "C13": {"Vzz_1e21_V_per_m2": 2.71, "asymmetry": 0.41}, "C14": {"Vzz_1e21_V_per_m2": 0.44, "asymmetry": 0.6}, "C15": {"Vzz_1e21_V_per_m2": 0.37, "asymmetry": 0.87}, "C16": {"Vzz_1e21_V_per_m2": 2.68, "asymmetry": 0.21}, "C17": {"Vzz_1e21_V_per_m2": 2.76, "asymmetry": 0.1}, "C18": {"Vzz_1e21_V_per_m2": 3.01, "asymmetry": 0.15}, "H1": {"Vzz_1e21_V_per_m2": 2.76, "asymmetry": 0.01, "isotope": "2H", "quadrupole_coupling_size_MHz": 0.191, "highest_NQR_line_MHz": 0.144}, "H2": {"Vzz_1e21_V_per_m2": 2.87, "asymmetry": 0.03, "isotope": "2H", "quadrupole_coupling_size_MHz": 0.199, "highest_NQR_line_MHz": 0.15}, "H3": {"Vzz_1e21_V_per_m2": 2.7, "asymmetry": 0.03, "isotope": "2H", "quadrupole_coupling_size_MHz": 0.187, "highest_NQR_line_MHz": 0.141}, "H4": {"Vzz_1e21_V_per_m2": 2.82, "asymmetry": 0.01, "isotope": "2H", "quadrupole_coupling_size_MHz": 0.195, "highest_NQR_line_MHz": 0.147}, "H5": {"Vzz_1e21_V_per_m2": 2.72, "asymmetry": 0.02, "isotope": "2H", "quadrupole_coupling_size_MHz": 0.188, "highest_NQR_line_MHz": 0.142}, "H6": {"Vzz_1e21_V_per_m2": 2.92, "asymmetry": 0.07, "isotope": "2H", "quadrupole_coupling_size_MHz": 0.202, "highest_NQR_line_MHz": 0.155}, "H7": {"Vzz_1e21_V_per_m2": 3.02, "asymmetry": 0.11, "isotope": "2H", "quadrupole_coupling_size_MHz": 0.208, "highest_NQR_line_MHz": 0.162}, "H8": {"Vzz_1e21_V_per_m2": 2.96, "asymmetry": 0.07, "isotope": "2H", "quadrupole_coupling_size_MHz": 0.204, "highest_NQR_line_MHz": 0.157}, "H9": {"Vzz_1e21_V_per_m2": 2.91, "asymmetry": 0.06, "isotope": "2H", "quadrupole_coupling_size_MHz": 0.201, "highest_NQR_line_MHz": 0.154}, "H10": {"Vzz_1e21_V_per_m2": 3.03, "asymmetry": 0.08, "isotope": "2H", "quadrupole_coupling_size_MHz": 0.209, "highest_NQR_line_MHz": 0.161}, "H11": {"Vzz_1e21_V_per_m2": 2.84, "asymmetry": 0.03, "isotope": "2H", "quadrupole_coupling_size_MHz": 0.196, "highest_NQR_line_MHz": 0.149}, "H12": {"Vzz_1e21_V_per_m2": 2.75, "asymmetry": 0.03, "isotope": "2H", "quadrupole_coupling_size_MHz": 0.19, "highest_NQR_line_MHz": 0.144}, "H13": {"Vzz_1e21_V_per_m2": 2.82, "asymmetry": 0.1, "isotope": "2H", "quadrupole_coupling_size_MHz": 0.195, "highest_NQR_line_MHz": 0.151}, "H14": {"Vzz_1e21_V_per_m2": 2.8, "asymmetry": 0.03, "isotope": "2H", "quadrupole_coupling_size_MHz": 0.194, "highest_NQR_line_MHz": 0.147}, "H15": {"Vzz_1e21_V_per_m2": 2.84, "asymmetry": 0.02, "isotope": "2H", "quadrupole_coupling_size_MHz": 0.197, "highest_NQR_line_MHz": 0.149}, "H16": {"Vzz_1e21_V_per_m2": 2.77, "asymmetry": 0.03, "isotope": "2H", "quadrupole_coupling_size_MHz": 0.191, "highest_NQR_line_MHz": 0.145}, "H17": {"Vzz_1e21_V_per_m2": 2.78, "asymmetry": 0.03, "isotope": "2H", "quadrupole_coupling_size_MHz": 0.192, "highest_NQR_line_MHz": 0.146}, "H18": {"Vzz_1e21_V_per_m2": 2.89, "asymmetry": 0.06, "isotope": "2H", "quadrupole_coupling_size_MHz": 0.2, "highest_NQR_line_MHz": 0.153}, "H19": {"Vzz_1e21_V_per_m2": 2.87, "asymmetry": 0.06, "isotope": "2H", "quadrupole_coupling_size_MHz": 0.199, "highest_NQR_line_MHz": 0.152}, "H20": {"Vzz_1e21_V_per_m2": 2.82, "asymmetry": 0.03, "isotope": "2H", "quadrupole_coupling_size_MHz": 0.195, "highest_NQR_line_MHz": 0.147}, "H21": {"Vzz_1e21_V_per_m2": 2.85, "asymmetry": 0.07, "isotope": "2H", "quadrupole_coupling_size_MHz": 0.197, "highest_NQR_line_MHz": 0.151}}}, "ground_state": {"method": "r²SCAN+rVV10", "program": "dft", "energy_above_hull_meV_per_atom": 158, "magnetic_order": "ferromagnetic", "kind_of_order_is_decided_in_this_method": false}, "notes_on_the_results": {"notes": ["By Löwdin's projections, Cr's d orbitals hold 4.84 electrons, and dxy + dx²−y² − (dxz + dyz)/2 − dz² is +0.39, with z along the axis of Vzz. These counts move charge from anions to cations, so they compare only between sites with like neighbours, and to about 0.03 electron. A positive imbalance makes Vzz more positive, but uneven p orbitals, which aren't counted, often outweigh it.", "Where the asymmetry is near 1, Vzz's sign and axis say little.", "The remaining notes are on the crystal's structure and ground state.", "The magnetic order is undecided, since the lowest states are too close to rank with confidence. The spins lie 8.3 Å or more apart and hardly couple, so they would be paramagnetic at all but the lowest temperatures."]}, "run_times": {"this_property": ["r²SCAN+rVV10 single point with electric field gradients (79 atoms, 72 k-points, spin-polarised): 2.1 min on 16 vCPUs (AMD EPYC).", "r²SCAN+rVV10 single point (79 atoms, 72 k-points, spin-polarised): 2.4 min on 16 vCPUs (AMD EPYC).", "Together these used 71 vCPU-minutes."]}}